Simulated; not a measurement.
{"material": "amorphous Lu₁O₁.₂₉N₀.₁₄ on 4H-SiC", "family": "amorphous insulators on GaN and silicon carbide", "design": {"channel": "4H-SiC", "host": "Lu", "guest": null, "share": 0.5, "nitrogen": 0.1}, "what": "one cell of amorphous Lu₁O₁.₂₉N₀.₁₄", "formula": "Lu42N6O54", "method": "Quenched from the melt with the learned potential PET-MAD, which also gave the vibrations, and relaxed with its cell in r²SCAN (our DFT code). The gap with vibrations is from one snapshot, so its difference from the gap at rest is noisy. A gap is at Γ. It passes over one filled level for every 20 anions, and up to as many empty ones that are spread over fewer than ten atoms. The optical permittivity is from r²SCAN in VASP.", "check_against_measurements": {"summary": "Barriers for holes were compared with 18 photoemission values from three groups, mostly of simple oxides on GaN. A change of insulator within one group's values was 0.63 eV off, against 1.03 eV for predicting no change, but among the metal oxides alone it was hardly better than predicting no change. Barriers for electrons failed the same check (1.6 eV off, no better than no change), and oxynitrides, the interface's own dipole and the other properties are unchecked.", "properties": {"barrier for holes": {"bar": "missed, with an error in a change of 0.63 eV, where 0.5 was allowed and predicting no change gives 1.03", "least_change_taken_as_resolved": "0.65 eV"}}, "failed": {"barrier for electrons": "an error in a change of 1.63 eV, against a bar of 0.50 and 1.60 for predicting no change"}}, "known_limit": "Against 12 measured cases on GaN and SiC, ten of this method's conduction edges were within about 0.8 eV, as often high as low. MgO's was about 3 eV too low, and that of an oxide of Al and Ti 1.5 eV too high. So a change in the barrier for electrons between insulators was no better than predicting none.", "caveats": ["By our own rule, a cell is partly crystallised if its cations' strongest Bragg peak is over half a perfect crystal's. Glassy ones have 0.15 to 0.4 of it, and some lie between.", "The hybrid's gaps of these glasses can miss those of real films by about 2 eV either way. Silica's is 9.9 eV against a measured 8.9 (Afanas'ev and Stesmans, 2000), and MgO's barriers on GaN are 2.3 eV for holes and 0.1 for electrons, against a measured 1.2 and 2.8 (Supardan and colleagues, 2019)."], "quench_ps": 14.1, "partly_crystallised": true, "density_g_cm3": 9.546, "optical_permittivity_zz": 3.982, "gap_ev": {"r2scan": 2.854, "hse06": 3.713, "dielectric_dependent_pbe0": 4.445, "dielectric_dependent_pbe0_with_vibrations": 4.339}, "cations": {"Lu": {"anions_around": 5.929, "median_bond_angstrom": 2.227}}, "largest_force_left_ev_angstrom": 0.056, "structure_from_learned_potential": {"lattice_angstrom": [[11.277, 0.0, 0.0], [0.0, 11.277, 0.0], [0.0, 0.0, 11.277]], "sites_fractional": [["O", 0.2373, 0.8418, 0.2958], ["O", 0.7577, 0.3994, 0.3895], ["Lu", 0.9487, 0.9911, 0.662], ["O", 0.5678, 0.1503, 0.5622], ["Lu", 0.8942, 0.5234, 0.503], ["Lu", 0.686, 0.7971, 0.5932], ["N", 0.9758, 0.117, 0.3382], ["Lu", 0.3988, 0.6095, 0.7424], ["O", 0.0002, 0.8289, 0.2478], ["O", 0.5365, 0.1565, 0.8287], ["Lu", 0.1501, 0.7564, 0.9018], ["O", 0.3316, 0.7226, 0.8734], ["Lu", 0.4236, 0.9047, 0.6305], ["O", 0.8073, 0.9663, 0.7806], ["O", 0.2673, 0.0321, 0.0405], ["Lu", 0.387, 0.7539, 0.3735], ["Lu", 0.1997, 0.9745, 0.4254], ["Lu", 0.1254, 0.7406, 0.5753], ["O", 0.0442, 0.6291, 0.4394], ["Lu", 0.6798, 0.1058, 0.711], ["O", 0.7606, 0.6898, 0.7369], ["Lu", 0.4297, 0.3124, 0.7658], ["Lu", 0.6485, 0.7247, 0.3142], ["Lu", 0.8483, 0.4535, 0.2287], ["O", 0.4802, 0.1304, 0.3302], ["O", 0.0117, 0.0687, 0.0693], ["O", 0.7334, 0.6135, 0.1832], ["O", 0.5125, 0.8769, 0.9706], ["N", 0.9635, 0.3225, 0.1488], ["N", 0.2705, 0.3079, 0.6333], ["Lu", 0.36, 0.4028, 0.0257], ["N", 0.0456, 0.9124, 0.516], ["O", 0.2989, 0.199, 0.8633], ["Lu", 0.675, 0.4835, 0.8027], ["N", 0.0059, 0.4901, 0.655], ["O", 0.5248, 0.4625, 0.6828], ["O", 0.5174, 0.1002, 0.0726], ["O", 0.0004, 0.8323, 0.0015], ["O", 0.3313, 0.4553, 0.8484], ["N", 0.4192, 0.5568, 0.121], ["Lu", 0.396, 0.4732, 0.2984], ["Lu", 0.6171, 0.0327, 0.4248], ["Lu", 0.8732, 0.7526, 0.1277], ["Lu", 0.6152, 0.4932, 0.5137], ["O", 0.292, 0.8169, 0.525], ["O", 0.3149, 0.0628, 0.5443], ["O", 0.7439, 0.6542, 0.472], ["Lu", 0.6263, 0.9422, 0.1102], ["O", 0.5923, 0.9341, 0.7148], ["Lu", 0.8756, 0.1563, 0.1716], ["Lu", 0.6389, 0.2273, 0.9812], ["O", 0.4582, 0.3236, 0.1748], ["O", 0.0395, 0.779, 0.7401], ["O", 0.518, 0.728, 0.6638], ["O", 0.7387, 0.2742, 0.8231], ["O", 0.9796, 0.5859, 0.1549], ["O", 0.0019, 0.379, 0.4114], ["O", 0.5931, 0.6235, 0.9149], ["Lu", 0.9337, 0.6242, 0.7771], ["Lu", 0.4127, 0.0327, 0.9124], ["O", 0.2137, 0.091, 0.2742], ["O", 0.8773, 0.1754, 0.6258], ["O", 0.7669, 0.4422, 0.6337], ["Lu", 0.1353, 0.1744, 0.968], ["O", 0.0909, 0.5786, 0.8925], ["O", 0.2105, 0.7574, 0.0872], ["Lu", 0.9104, 0.9381, 0.3781], ["O", 0.7588, 0.0821, 0.0394], ["Lu", 0.1676, 0.44, 0.7578], ["Lu", 0.1224, 0.6794, 0.2599], ["O", 0.7778, 0.9579, 0.5214], ["Lu", 0.1709, 0.4639, 0.4893], ["O", 0.5406, 0.3868, 0.937], ["O", 0.5463, 0.8568, 0.4553], ["O", 0.2623, 0.3399, 0.3676], ["Lu", 0.9999, 0.4519, 0.005], ["Lu", 0.1089, 0.2588, 0.2735], ["O", 0.7558, 0.8751, 0.2544], ["O", 0.0541, 0.3238, 0.8683], ["Lu", 0.2205, 0.1195, 0.705], ["O", 0.2423, 0.5822, 0.6354], ["Lu", 0.607, 0.282, 0.2874], ["O", 0.5076, 0.369, 0.4219], ["O", 0.7357, 0.149, 0.3246], ["O", 0.2638, 0.5923, 0.3604], ["O", 0.7559, 0.8405, 0.0023], ["O", 0.5055, 0.8093, 0.2108], ["Lu", 0.6426, 0.7983, 0.8534], ["Lu", 0.8923, 0.9754, 0.9442], ["Lu", 0.8985, 0.3293, 0.7417], ["Lu", 0.1387, 0.9337, 0.1449], ["O", 0.8524, 0.4886, 0.8925], ["Lu", 0.3638, 0.1505, 0.1765], ["Lu", 0.3865, 0.2294, 0.4829], ["O", 0.7044, 0.3568, 0.1354], ["O", 0.0581, 0.0706, 0.8015], ["O", 0.3144, 0.9673, 0.7669], ["Lu", 0.6017, 0.5206, 0.0717], ["Lu", 0.3969, 0.7374, 0.0527], ["O", 0.224, 0.287, 0.1022], ["Lu", 0.8698, 0.2343, 0.4457], ["O", 0.5138, 0.6038, 0.3836]]}, "structure_after_r2scan": {"lattice_angstrom": [[11.257, 0.097, -0.026], [0.097, 11.076, 0.166], [-0.026, 0.166, 11.579]], "sites_fractional": [["O", 0.2308, 0.8425, 0.2998], ["O", 0.7608, 0.3977, 0.3891], ["Lu", 0.9454, 0.9731, 0.6702], ["O", 0.5459, 0.1191, 0.5622], ["Lu", 0.8979, 0.5214, 0.5059], ["Lu", 0.6737, 0.7856, 0.5889], ["N", 0.9884, 0.111, 0.3436], ["Lu", 0.4025, 0.6178, 0.7501], ["O", 0.9967, 0.8339, 0.252], ["O", 0.5409, 0.156, 0.8243], ["Lu", 0.1464, 0.7555, 0.9101], ["O", 0.3283, 0.7287, 0.8798], ["Lu", 0.4224, 0.9209, 0.6166], ["O", 0.8007, 0.9658, 0.7913], ["O", 0.2719, 0.0255, 0.0358], ["Lu", 0.3827, 0.7559, 0.3821], ["Lu", 0.1802, 0.9817, 0.4201], ["Lu", 0.1257, 0.7393, 0.5822], ["O", 0.0484, 0.6297, 0.4466], ["Lu", 0.6759, 0.0963, 0.7042], ["O", 0.7563, 0.6856, 0.7327], ["Lu", 0.4267, 0.3138, 0.7626], ["Lu", 0.6442, 0.7237, 0.3102], ["Lu", 0.8459, 0.4569, 0.2307], ["O", 0.4848, 0.1281, 0.3255], ["O", 0.016, 0.0749, 0.0696], ["O", 0.7337, 0.6199, 0.179], ["O", 0.5189, 0.8758, 0.9693], ["N", 0.9637, 0.325, 0.1576], ["N", 0.2735, 0.313, 0.63], ["Lu", 0.3682, 0.4084, 0.0259], ["N", 0.0358, 0.9079, 0.5202], ["O", 0.2955, 0.1969, 0.8552], ["Lu", 0.6778, 0.4822, 0.7971], ["N", 0.0036, 0.4917, 0.6622], ["O", 0.5263, 0.4625, 0.6813], ["O", 0.5177, 0.1024, 0.0626], ["O", 0.0028, 0.8388, 0.0076], ["O", 0.3338, 0.4554, 0.8488], ["N", 0.4331, 0.5601, 0.1179], ["Lu", 0.4005, 0.4749, 0.2949], ["Lu", 0.6203, 0.0264, 0.4189], ["Lu", 0.8769, 0.757, 0.1327], ["Lu", 0.6155, 0.4882, 0.5124], ["O", 0.2858, 0.8251, 0.5239], ["O", 0.2916, 0.0696, 0.5364], ["O", 0.741, 0.6495, 0.4688], ["Lu", 0.6259, 0.942, 0.109], ["O", 0.59, 0.9222, 0.7146], ["Lu", 0.8817, 0.1549, 0.1776], ["Lu", 0.6439, 0.226, 0.9753], ["O", 0.4552, 0.3213, 0.1778], ["O", 0.0346, 0.7857, 0.7461], ["O", 0.4999, 0.726, 0.637], ["O", 0.7468, 0.2715, 0.8234], ["O", 0.9822, 0.5882, 0.1597], ["O", 0.009, 0.3766, 0.4206], ["O", 0.5892, 0.6274, 0.8974], ["Lu", 0.9315, 0.6237, 0.78], ["Lu", 0.413, 0.0303, 0.9054], ["O", 0.2159, 0.0897, 0.2625], ["O", 0.8737, 0.168, 0.6219], ["O", 0.7691, 0.4345, 0.6322], ["Lu", 0.1426, 0.1764, 0.9681], ["O", 0.0893, 0.5773, 0.8954], ["O", 0.2092, 0.753, 0.0941], ["Lu", 0.9046, 0.9355, 0.385], ["O", 0.7636, 0.0853, 0.0486], ["Lu", 0.1669, 0.4436, 0.7628], ["Lu", 0.1207, 0.6799, 0.269], ["O", 0.771, 0.9518, 0.5298], ["Lu", 0.1791, 0.4597, 0.4949], ["O", 0.5465, 0.3895, 0.9366], ["O", 0.5446, 0.8552, 0.4455], ["O", 0.2645, 0.3402, 0.3673], ["Lu", 0.9959, 0.4506, 0.0076], ["Lu", 0.1155, 0.2607, 0.2725], ["O", 0.7497, 0.88, 0.2584], ["O", 0.0492, 0.3248, 0.873], ["Lu", 0.2131, 0.1228, 0.7015], ["O", 0.244, 0.5851, 0.6445], ["Lu", 0.611, 0.2821, 0.285], ["O", 0.5129, 0.3629, 0.4207], ["O", 0.7441, 0.1472, 0.3288], ["O", 0.2672, 0.591, 0.3628], ["O", 0.7604, 0.8444, 0.0069], ["O", 0.5016, 0.8149, 0.2083], ["Lu", 0.6564, 0.8062, 0.8566], ["Lu", 0.8953, 0.9858, 0.9472], ["Lu", 0.9027, 0.316, 0.7372], ["Lu", 0.142, 0.9348, 0.146], ["O", 0.844, 0.4999, 0.9054], ["Lu", 0.3704, 0.1473, 0.1734], ["Lu", 0.3846, 0.226, 0.48], ["O", 0.7049, 0.3603, 0.1359], ["O", 0.0507, 0.0729, 0.7995], ["O", 0.3205, 0.9741, 0.7565], ["Lu", 0.6133, 0.529, 0.0585], ["Lu", 0.3958, 0.7437, 0.0568], ["O", 0.226, 0.2908, 0.0954], ["Lu", 0.8793, 0.2313, 0.4459], ["O", 0.5133, 0.6016, 0.3806]]}, "run_times": ["r²SCAN and HSE06 on the channel's crystal in our DFT code (8 atoms): 8 s on 16 vCPUs (Intel Xeon).", "melt, quench and vibrations of the glass with PET-MAD, 6 runs (102 atoms): 1,807 to 3,813 s each on 4 vCPUs (AMD EPYC).", "r²SCAN relaxation of the glass in our DFT code, 6 runs (102 atoms): 217 to 695 s each on 16 vCPUs (AMD EPYC).", "levels of the glass in our DFT code, once with HSE06 and twice with dielectric-dependent PBE0, 6 runs (102 atoms): 584 to 1,230 s each on 16 vCPUs (AMD EPYC, Intel Xeon).", "melt and quench of the insulator on the channel with PET-MAD, 10 runs (274 atoms): 590 to 1,756 s each on 16 vCPUs (AMD EPYC, Intel Xeon).", "r²SCAN relaxation of the stack in our DFT code, 10 runs (370 atoms): 278 to 887 s each on 16 vCPUs (AMD EPYC, Intel Xeon)."]}